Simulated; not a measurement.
{"formula": "Ru", "space_group": "P6_3/mmc", "property": "phonon spectrum", "method": {"name": "harmonic phonons by finite displacements in r²SCAN", "program": "The DFT code for the forces and phonopy 4.13 for the interpolation, with our own scripts for the force constants and sums", "known_error": "In our tests on crystals that r²SCAN makes metals without moments, the entropy at 298 K was typically 2% from the measured one and at worst 13% too low (13 crystals), the highest optical frequency at Γ, without any longitudinal shift, typically 4% and at worst 14% (14), and the zone's boundary wasn't tested."}, "notes": ["The force constants are from frozen waves at 12 distinct wavevectors, on a superlattice that is at least 10 Å across.", "The electrons are smeared by 0.15 eV, which weakens any anomaly that comes from the Fermi surface.", "The sums over the modes are given whether or not the crystal survives to each temperature, and leave out anharmonicity, thermal expansion and the electrons' part.", "The k-points can move a metal's low modes far: in our tests a denser mesh raised one by half in one metal, and made a large imaginary one real in another.", "An instability that the Fermi surface causes between the calculated wavevectors could be missed, as could a weak one to a uniform strain.", "The Debye temperature is that of a Debye spectrum with the same mean frequency, and can lie far from the usual one, which rests on the sound waves.", "The dispersion's lines are in the reciprocal axes of the conventional cell, and run from Γ up to the wave that doubles the primitive cell. A point with * is interpolated, which is least sure for the lowest branches, and can make a real mode imaginary."], "structure": {"cell": {"a": 2.704, "c": 4.261}, "sites": [["Ru", "2c", "1/3", "2/3", 0.25]], "relaxed_in": "r²SCAN", "starting_structure": "a measured one from the Crystallography Open Database"}, "values": {"has_imaginary_modes": false, "highest_frequency_cm-1": 264, "optical_frequencies_at_gamma_cm-1": [200, 200, 260], "frequencies_at_zone_boundary_cm-1": {"M": [135, 171, 177, 208, 211, 216], "A": [139, 139, 139, 139, 216, 216], "L": [158, 158, 182, 182, 252, 252]}, "dispersion_cm-1": {"(ζ, 0, 0)": {"ζ = 0": [0, 0, 0, 200, 200, 260], "ζ = 1/8*": [74, 74, 127, 209, 219, 253], "ζ = 1/4": [123, 128, 203, 221, 233, 239], "ζ = 3/8*": [137, 157, 200, 215, 220, 228], "ζ = 1/2": [135, 171, 177, 208, 211, 216]}, "(ζ, ζ, 0)": {"ζ = 0": [0, 0, 0, 200, 200, 260], "ζ = 1/6*": [140, 156, 199, 225, 233, 238], "ζ = 1/4": [166, 192, 192, 196, 214, 254], "ζ = 1/3*": [177, 177, 203, 203, 205, 260], "ζ = 1/2": [135, 171, 177, 208, 211, 216]}, "(0, 0, ζ)": {"ζ = 0": [0, 0, 0, 200, 200, 260], "ζ = 1/8*": [36, 36, 72, 197, 197, 253], "ζ = 1/4": [72, 72, 137, 185, 185, 239], "ζ = 3/8*": [107, 107, 166, 166, 187, 228], "ζ = 1/2": [139, 139, 139, 139, 216, 216]}}, "density_of_states": {"bin_width_cm-1": 20, "percent_of_modes": [0, 0, 0, 0, 1, 2, 4, 12, 14, 14, 18, 15, 19, 1]}, "mean_frequency_cm-1": 199, "debye_temperature_of_the_mean_frequency_K": 381, "widest_gap_cm-1": 0, "zero_point_energy_meV_per_atom": 37.0, "vibrational_free_energy_meV_per_atom": {"50 K": 37, "100 K": 35, "200 K": 22, "298 K": -2, "600 K": -117, "1000 K": -329}, "vibrational_entropy_J_per_K_mol_atoms": {"50 K": 1.0, "100 K": 6.6, "200 K": 18.8, "298 K": 27.6, "600 K": 44.3, "1000 K": 56.9}, "isochoric_heat_capacity_J_per_K_mol_atoms": {"50 K": 3.4, "100 K": 13.3, "200 K": 21.0, "298 K": 23.1, "600 K": 24.5, "1000 K": 24.8}, "isochoric_specific_heat_at_298_K_J_per_g_K": 0.228, "mean_on_site_force_constant_N_per_m": {"Ru": 245}, "rms_displacement_along_one_axis_at_298_K_Å": {"Ru": 0.049}, "rms_displacement_along_one_axis_at_0_K_Å": {"Ru": 0.03}, "rms_displacement_by_axis_at_298_K_Å": {"Ru": {"c": 0.05, "perpendicular to c": 0.048}}}, "measured": ["The measured heat capacity is 24.1 J/(K·mol of atoms), at 298.15 K, from a thermochemical table (quoted by the CRC Handbook of Chemistry and Physics, 2000).", "The measured standard entropy is 28.5 J/(K·mol of atoms), at 298.15 K, from a thermochemical table (quoted by the CRC Handbook of Chemistry and Physics, 2000).", "A measured heat capacity is at constant pressure, and so tends to lie above one at constant volume. It also includes any share of the spins and of the conduction electrons.", "A measured entropy includes any share of the spins and of the conduction electrons, and what expansion adds, which a value at a fixed volume leaves out.", "Measured: Debye temperature 600 K (0 K).", "Measured: Debye temperature 555 K (compiled low-temperature limit).", "Measured: Debye temperature 580 K (A3).", "Measured: heat capacity 24.1 J/(mol K) (hcp, at 0 or 20 C, source inconsistent).", "Measured: heat capacity 24.06 J/(mol K), or 24.06 J/(K·mol of atoms) (hcp, 298 K).", "Measured: heat capacity 24.2 J/(mol K), or 24.2 J/(K·mol of atoms) (298 K).", "Measured: standard entropy 6.82 cal/(mol K) (298 K, low-temperature calorimetry).", "Measured: standard entropy 28.9 J/(mol K) (hcp, 298 K).", "Measured: standard entropy 6.82 cal/(mol K) (close-packed hexagonal)."], "ground_state": {"method": "r²SCAN", "program": "dft", "energy_above_hull_meV_per_atom": 0, "magnetic_order": "none"}, "notes_on_the_results": {"notes": ["The zone's boundary is listed only where a wave doubles the cell. The softest mode there moves the atoms mostly perpendicular to c.", "The spectrum has no gap wider than 6 cm⁻¹."]}, "run_times": {"this_property": ["r²SCAN single point (2 atoms, 12,288 k-points): 3 s on 4 vCPUs (AMD EPYC).", "r²SCAN single point, 15 runs: from 19 s (2 atoms, 12,288 k-points) to 3.0 min (8 atoms, 3,072 k-points) on 16 vCPUs, summing to 29 min.", "phonopy, phonon spectrum and thermal properties from given force constants (2 atoms): 1 s on 4 vCPUs (AMD EPYC).", "phonopy, phonon density of states from given force constants (2 atoms): 1 s on 4 vCPUs (AMD EPYC).", "phonopy, phonon dispersion from given force constants (2 atoms): 1 s on 4 vCPUs (AMD EPYC).", "Together these used 7.7 vCPU-hours."]}}